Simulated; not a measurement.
{"formula": "In2WO6", "space_group": "P2_12_12_1", "property": "orbital make-up of the electronic states", "method": {"name": "r²SCAN, with Löwdin's projections of the states", "program": "our DFT code", "known_error": "In our tests on 61 crystals, our DFT code and VASP agreed within 0.05 eV on a centre and 1 point on a share nine times in ten, but another choice of orbitals often changes a share by 10 to 60% of itself, and typically moves a centre by 0.1 eV, or by 0.3 for an early metal's d and 0.7 for a metal's p."}, "notes": ["Our DFT code projects the states on free atoms' orbitals, made orthogonal by Löwdin's method, and our own script averages over energy, so counts and shares are approximate.", "A shell's centre is the mean energy of the middle 80% of its filled states, over all its element's atoms, and its marks are the means around their 10% and 90% points. Its count includes its share of the bonds, so a formally empty shell has one too.", "What a shell has below the lowest energy that is counted, as in the 2s bands of N, O and F, is left out, so its count can be short.", "Energies are from the valence-band top, and states are counted down to −12 eV, or −17 for In 5s. A shell may have gaps between its marks, so its centre is a mean and needn't be a level. Weight in a distant band can pull a mark far out, and the centre too.", "The shares of the highest filled and the lowest empty state are means over any states that are degenerate with them. Those within 0.3 eV can differ, since a flatter band nearby can outweigh that state.", "The rest of the states lies in shells that aren't named, such as most elements' outer s, or in no orbital, as between the atoms. Most metals' empty p shells aren't projected on, so their neighbours' counts and shares take in part of that weight.", "These states are calculated without spin–orbit coupling, which would split In 5p and W 5d.", "The remaining notes are on the crystal's structure and ground state.", "In a wide-gap oxide of Ti, V, Nb, Ta, Mo or W, the gap in r²SCAN is typically 0 to 15% below the measured edge of absorption, by our tests."], "structure": {"cell": {"a": 4.83, "b": 8.922, "c": 20.536}, "sites": [["In", "4a", -0.001, 0.1873, 0.2004], ["In", "4a", 0.002, 0.2103, 0.9334], ["In", "4a", 0.0058, 0.6435, 0.8286], ["In", "4a", 0.0035, 0.629, 0.0617], ["W", "4a", 0.0063, 0.9962, 0.8118], ["W", "4a", 0.0055, 0.9942, 0.0605], ["O", "4a", 0.21, 0.3326, 0.4061], ["O", "4a", 0.2177, 0.64, 0.3914], ["O", "4a", 0.2165, 0.347, 0.6447], ["O", "4a", 0.2283, 0.5225, 0.5135], ["O", "4a", 0.2235, 0.6545, 0.6528], ["O", "4a", 0.2231, 0.4893, 0.7645], ["O", "4a", 0.2269, 0.1388, 0.7652], ["O", "4a", 0.225, 0.0176, 0.1378], ["O", "4a", 0.2284, 0.8323, 0.7821], ["O", "4a", 0.2303, 0.0212, 0.8882], ["O", "4a", 0.2241, 0.1483, 0.0192], ["O", "4a", 0.229, 0.8424, 0.0244]], "relaxed_in": "r²SCAN", "starting_structure": "a calculated one from the Materials Project"}, "values": {"filled_shells": {"In 5s": {"electrons_per_atom": 0.5, "centre_eV": -4.81, "lower_mark_eV": -6.0, "upper_mark_eV": -2.1}, "In 5p": {"electrons_per_atom": 0.6, "centre_eV": -3.27, "lower_mark_eV": -5.0, "upper_mark_eV": -1.2}, "W 5d": {"electrons_per_atom": 3.0, "centre_eV": -4.07, "lower_mark_eV": -5.6, "upper_mark_eV": -1.9}, "O 2p": {"electrons_per_atom": 4.9, "centre_eV": -2.13, "lower_mark_eV": -4.9, "upper_mark_eV": -0.3}}, "shares_within_0.3_eV_of_the_valence_band_top_percent": {"O 2p": 97, "the rest": 2}, "shares_within_0.3_eV_of_the_conduction_band_bottom_percent": {"W 5d": 58, "O 2p": 21, "In 5s": 15, "In 5p": 3, "the rest": 4}, "shares_of_the_highest_filled_state_percent": {"O 2p": 98, "the rest": 2}, "shares_of_the_lowest_empty_state_percent": {"W 5d": 57, "O 2p": 19, "In 5s": 15, "In 5p": 4, "the rest": 5}}, "ground_state": {"method": "r²SCAN", "program": "our DFT code", "energy_above_hull_meV_per_atom": 8, "magnetic_order": "none"}, "notes_on_the_results": {"notes": ["The remaining notes are on the crystal's structure and ground state.", "The crystal lies 8 meV per atom above another structure of this formula, one built by analogy with a form of Fe₂WO₆, in space group Pbcn."]}, "run_times": {"this_property": ["Our DFT code, r²SCAN single point with density of states (72 atoms, 45 k-points, 252-point k-mesh for the density of states): 11 min on 16 vCPUs (AMD EPYC)."]}}